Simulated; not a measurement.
{"series": "β-Hydride elimination from tBu in B(tBu)Z2, in the gas", "what_changes": "the ligand Z, which stays", "about": "These values are gathered from the members' own records, and the series may have further members that aren't given here. A pair of members is compared in the methods that have both. The methods disagree on it if two put it in opposite orders, each by more than any stated margin, and it's otherwise too close to tell if one is within that margin. Signs are counted likewise. A percentage is null where the mean size is within the margin. Agreement between methods doesn't show that they're right.", "quantities": [{"quantity": "the reaction's enthalpy at 298 K, in kJ/mol", "methods_and_checks": ["Single points, in Gaussian bases, on PBE0-D3(BJ) structures, with shared vibrational and spin–orbit terms. CCSD(T) is in a triple-zeta basis, with MP2's correction to quadruple zeta. A member may never have been made. The check that follows covers only the members that are marked as within it. On 16 measured enthalpies of reductive elimination (of H2, CH4, SiH4 or a halogen, mostly from groups 13 and 14), ωB97M-V is off by a mean of 11 kJ/mol (3.7%), and passes the marks that were set beforehand."], "members": [{"member": "BH2(tBu) (Z = H)", "ωB97M-V": 114.0, "PBE0-D3(BJ)": 124.3, "r²SCAN-D4": 117.1, "ωB97M(2)": 114.6, "CCSD(T)": 109.8}, {"member": "BMe2(tBu) (Z = Me)", "ωB97M-V": 109.8, "PBE0-D3(BJ)": 116.2, "r²SCAN-D4": 108.9, "ωB97M(2)": 111.0, "CCSD(T)": 108.6}, {"member": "B(tBu)3 (Z = tBu, tert-butyl)", "ωB97M-V": 34.7, "PBE0-D3(BJ)": 38.5, "r²SCAN-D4": 28.2, "ωB97M(2)": 35.7, "CCSD(T)": 37.1}, {"member": "B(tBu)Cl2 (Z = Cl)", "ωB97M-V": 119.0, "PBE0-D3(BJ)": 125.7, "r²SCAN-D4": 117.9, "ωB97M(2)": 121.0, "CCSD(T)": 116.9}], "agreement": {"margin": 4.0, "all methods": {"on_each_member's_sign": {"agree": 4, "disagree": 0}, "on_each_pair's_order": {"agree": 4, "disagree": 0, "too_close_to_tell": 2}}, "PBE0-D3(BJ) against ωB97M-V": {"on_each_member's_sign": {"agree": 4, "disagree": 0}, "on_each_pair's_order": {"agree": 5, "disagree": 0, "too_close_to_tell": 1}, "mean_difference": 6.8, "mean_absolute_difference_as_percent_of_the_mean_size": 7.2, "mean_absolute_difference_in_changes_between_members_as_percent_of_their_mean_size": 7.7}, "r²SCAN-D4 against ωB97M-V": {"on_each_member's_sign": {"agree": 4, "disagree": 0}, "on_each_pair's_order": {"agree": 5, "disagree": 0, "too_close_to_tell": 1}, "mean_difference": -1.35, "mean_absolute_difference_as_percent_of_the_mean_size": 3.1, "mean_absolute_difference_in_changes_between_members_as_percent_of_their_mean_size": 11.3}, "ωB97M(2) against ωB97M-V": {"on_each_member's_sign": {"agree": 4, "disagree": 0}, "on_each_pair's_order": {"agree": 5, "disagree": 0, "too_close_to_tell": 1}, "mean_difference": 1.2, "mean_absolute_difference_as_percent_of_the_mean_size": 1.3, "mean_absolute_difference_in_changes_between_members_as_percent_of_their_mean_size": 1.7}, "CCSD(T) against ωB97M-V": {"on_each_member's_sign": {"agree": 4, "disagree": 0}, "on_each_pair's_order": {"agree": 5, "disagree": 0, "too_close_to_tell": 1}, "mean_difference": -1.28, "mean_absolute_difference_as_percent_of_the_mean_size": 2.6, "mean_absolute_difference_in_changes_between_members_as_percent_of_their_mean_size": 8.1}}}, {"quantity": "the saddle point's enthalpy over the separate reactants at 298 K, in kJ/mol", "methods_and_checks": ["Single points, in Gaussian bases, on PBE0-D3(BJ) structures, with shared vibrational and spin–orbit terms. CCSD(T) is in a triple-zeta basis, with MP2's correction to quadruple zeta. A member may never have been made. The check that follows covers only the members that are marked as within it. A check on 9 measured activation energies (of β-hydride elimination from alkyls of B, Al and Ga, and of the decay of SiH4, Si2H6 and GeH4) missed its marks, as only 5 gave a saddle in PBE0. With ωB97M-V added for such saddles, 9 of the same cases give one, and ωB97M-V is off by a mean of 10 kJ/mol (6.3%), and most on Si2H6, whose saddle lies under its products. Its changes between like molecules are 83% off, and too few are clear for a verdict."], "members": [{"member": "BMe2(tBu) (Z = Me)", "note": "It's within the check.", "ωB97M-V": 135.6, "PBE0-D3(BJ)": 125.7, "r²SCAN-D4": 123.8, "ωB97M(2)": 137.5, "CCSD(T)": 137.4}, {"member": "B(tBu)3 (Z = tBu, tert-butyl)", "note": "It's within the check.", "ωB97M-V": 125.0, "PBE0-D3(BJ)": 116.6, "r²SCAN-D4": 111.7, "ωB97M(2)": 127.2, "CCSD(T)": 127.9}, {"member": "B(tBu)Cl2 (Z = Cl)", "note": "It's within the check.", "ωB97M-V": 167.8, "PBE0-D3(BJ)": 158.5, "r²SCAN-D4": 159.9, "ωB97M(2)": 173.7, "CCSD(T)": 175.8}], "agreement": {"margin": 4.0, "all methods": {"on_each_member's_sign": {"agree": 3, "disagree": 0}, "on_each_pair's_order": {"agree": 3, "disagree": 0}}, "PBE0-D3(BJ) against ωB97M-V": {"on_each_member's_sign": {"agree": 3, "disagree": 0}, "on_each_pair's_order": {"agree": 3, "disagree": 0}, "mean_difference": -9.2, "mean_absolute_difference_as_percent_of_the_mean_size": 6.4, "mean_absolute_difference_in_changes_between_members_as_percent_of_their_mean_size": 3.5}, "r²SCAN-D4 against ωB97M-V": {"on_each_member's_sign": {"agree": 3, "disagree": 0}, "on_each_pair's_order": {"agree": 3, "disagree": 0}, "mean_difference": -11.0, "mean_absolute_difference_as_percent_of_the_mean_size": 7.7, "mean_absolute_difference_in_changes_between_members_as_percent_of_their_mean_size": 12.6}, "ωB97M(2) against ωB97M-V": {"on_each_member's_sign": {"agree": 3, "disagree": 0}, "on_each_pair's_order": {"agree": 3, "disagree": 0}, "mean_difference": 3.33, "mean_absolute_difference_as_percent_of_the_mean_size": 2.3, "mean_absolute_difference_in_changes_between_members_as_percent_of_their_mean_size": 9.3}, "CCSD(T) against ωB97M-V": {"on_each_member's_sign": {"agree": 3, "disagree": 0}, "on_each_pair's_order": {"agree": 3, "disagree": 0}, "mean_difference": 4.23, "mean_absolute_difference_as_percent_of_the_mean_size": 3.0, "mean_absolute_difference_in_changes_between_members_as_percent_of_their_mean_size": 14.5}}}]}